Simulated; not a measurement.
{"formula": "ScMn2B6", "space_group": "Immm", "property": "plasma frequency and Fermi velocity", "method": {"name": "r²SCAN", "program": "The DFT code and BoltzTraP2 26.3.1", "known_error": "In our tests on 28 metals, its plasma frequencies missed the measured ones by 13% in the median and were mostly too high, most of all in the magnets Fe and FeSn, at 1.7 and 2.6 times the measured."}, "notes": ["BoltzTraP2 interpolated the bands from 580 irreducible k-points. The sums over the Fermi surface are at 300 K, without spin–orbit coupling. The plasma frequency is Drude's, unscreened. All electrons are taken to have one mean free path λ, which isn't calculated. Correlations that make electrons heavier are left out.", "These are the figures of the magnetic order that is given, and can change much with that order.", "The remaining notes are on the crystal's structure and ground state.", "r²SCAN can give a metal moments that are too large, or that the real one lacks, and can choose the wrong order."], "values": {"plasma_frequency_eV": 2.76, "rms_fermi_velocity_1e5_m_per_s": 3.45, "resistivity_times_mean_free_path_1e-16_ohm_m2": 23.9, "lowest_plasma_frequency_eV": 2.4, "highest_plasma_frequency_eV": 2.93, "resistivity_times_mean_free_path_along_best_axis_1e-16_ohm_m2": 19.6, "resistivity_times_mean_free_path_along_worst_axis_1e-16_ohm_m2": 31.6}, "structure": {"cell": {"a": 3.039, "b": 6.264, "c": 8.237}, "sites": [["Sc", "2a", 0, 0, 0], ["Mn", "4j", 0.5, 0, 0.3461], ["B", "4h", 0, 0.1485, 0.5], ["B", "8l", 0, 0.2396, 0.3047]], "relaxed_in": "r²SCAN", "starting_structure": "a calculated one from the Alexandria database"}, "ground_state": {"method": "r²SCAN", "program": "dft", "energy_above_hull_meV_per_atom": 66, "magnetic_order": "antiferromagnetic"}, "notes_on_the_results": {"notes": ["The plasma frequency is 2.93 eV along c, 2.91 along b and 2.40 along a, with a root mean square of 2.76. On their own k-mesh, these sums have 0.21 states per eV and atom at the Fermi level.", "The resistivity times λ is 19.6 × 10⁻¹⁶ Ω m² along c, 23.4 along b and 31.6 along a, with a harmonic mean of 23.9."]}, "run_times": {"this_property": ["r²SCAN single point with band energies, 5 runs (18 atoms, 512 k-points, spin-polarised): from 18 s (bands at 90 k-points) to 30 s (bands at 320 k-points) on 16 vCPUs (AMD EPYC), summing to 2.0 min.", "BoltzTraP2, band interpolation and Boltzmann transport, 3 runs (18 atoms): from 3 s (8 bands, 90 irreducible k-points) to 6 s (10 bands, 580 irreducible k-points) on 4 vCPUs (AMD EPYC), summing to 13 s.", "Together these used 33 vCPU-minutes."]}}